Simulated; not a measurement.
{"kind": "the pinning of a ferroelectric domain wall by a point defect", "material": "HfO₂", "phase": "the polar orthorhombic phase (Pca2₁), with its long axis a, its polar and spacer layers of oxygen stacked along b, and its polar axis c. Its non-polar parent is taken as the cubic fluorite", "condition": "a bulk crystal strained across its polar axis, by +1% in both directions, with c relaxed, as in a film", "wall": "180° wall on (010), with the tetragonal pattern reversed and the polar layers in register, which is locally Pbca", "domains": "B is A under the operation (a,b,−c) about a cation's site of the cubic fluorite. The tetragonal pattern is the oxygen columns' alternating shift along a.", "route": "As the wall moves, the threefold oxygens pass through the cations' plane, into the next tetrahedron along c. A layer that is half switched shears towards the monoclinic phase, and isn't counted as a form of this wall.", "defect": "Y in place of Hf, with a charge of −1", "site": "at (0, 0, 0) of the non-polar parent's cell", "method": "Plane-wave PAW DFT at 0 K, with no applied field and no zero-point energy, in our DFT code, whose builds are named with the runs below. The main method is r²SCAN+rVV10, on whose forces the structures were relaxed. The periodic cell has 168 sites and two walls, and is 35 Å long. Its vectors are held at the clean cell's, midway through a step. The defect repeats every 7.3 Å along the wall, one to 53 Å², and every energy is for that area. A uniform background balances its charge, with no correction. Its images make a charged sheet, whose field can attract a wall that is more polarisable than a domain. One wall was put at 4 places, 5.1 Å apart. At each, the defect began on its own site, wherever the switching had carried that, and its diffusion wasn't searched. Deep in a domain the defect lies 11.4 Å or more from either wall. Each time DFT relaxed it, the learned potential PET-MAD then relaxed 11 shaken copies, and DFT tried the lowest other forms that it found, and those from the wall's other places, if any. PET-MAD also relaxed up to 10 starts each time with one nearby oxygen moved by about 1 Å. DFT tried up to three low forms from those, and any like forms from the other places, short of a hop, which lowered none of the structures. A wall's stated distance leaves out any slide or lean of under a fifth of a step. At its lowest place, the host's moves and any empty site count from a clean cell whose wall lies only about there, which can shift them by 0.1 Å or more. A climbing elastic band joins each place to the next. It began on the clean wall's path, and on another too where PET-MAD found a lower one from other orders of the moving rows. The values in r²SCAN, PBEsol, LDA and HSE06 are single points on the main method's structures, stretched to each one's own lattice, which tend to agree better than separate relaxations would. Our DFT code's energies are on a shifted 2×2×1 k-mesh, at a cutoff of 540 eV (510 in HSE06). Its search for lower electronic states was on for each of those points, which were closed shells, without spin.", "numerical_checks": "For 55 cases in AlN, GaN and ZnO, a cell of 1.5 or 2 times the area, with longer columns, changed 54 bindings by 0.012 eV on average (7% of their mean size, and 0.15 eV at most, though some under 0.04 eV rose by half or more), and one by 0.22 eV, or 46% (GaN's N vacancy with a charge of +3, which took another form in the wider cell). But the barrier through the defect, less the clean wall's, fell in 46 of the 47 that have one, on average by about 100% of its mean size, and in nine enough to change its sign. For three defects in PbTiO₃, at 2.25 times the area, those two changes were 27% and 87%. For six at HfO₂'s Pbca wall, at twice the area, they were 7% and 104%, and for a charged vacancy the second changed sign. At another of HfO₂'s (010) walls three bindings fell by 8 to 38%, most for a charged vacancy that had held the wall partway through a step. So barriers, and such bindings, hold only for the cell that is named. Other walls of fluorites, and the niobates, hadn't been compared so. In 16 cases VASP's bindings on the same structures differed by 4% on average. Three times as many shaken copies changed none of 15 defects in AlN, HfO₂ and PbTiO₃ by over 1 meV, but shakes can miss a lower form altogether. Only fluorites can have had such starts, and the method says if they did. ", "series": ["The 180° wall on (010), with the tetragonal pattern reversed and the polar layers in register, which is locally Pbca, moving so that the threefold oxygens pass through the cations' plane, into the next tetrahedron along c, in HfO₂, a bulk crystal strained across its polar axis, by +1% in both directions, with c relaxed, as in a film, with a defect at (0, 0, 0) of the non-polar parent's cell, in a supercell of 168 sites, changing the defect", "The 180° wall on (010), with the tetragonal pattern reversed and the polar layers in register, which is locally Pbca, moving so that the threefold oxygens pass through the cations' plane, into the next tetrahedron along c, in HfO₂, with Y in place of Hf, with a charge of −1, at (0, 0, 0) of the non-polar parent's cell, changing the biaxial strain"], "lab_check": "No measured wall energy, barrier or binding energy was found for HfO₂ or ZrO₂, so these values are unchecked. Of the first twelve 180° walls calculated in Hf₀.₅Zr₀.₅O₂, the main method's lowest is the one that is locally Pbca, which is the one that has been imaged (PMC8814215). That is a weak test, since earlier calculations agree. A preprint's line scans find more La at two of HfO₂'s walls than in the domains (arXiv:2603.15041), and our mark, set beforehand, was that La paired with a vacancy binds by over 0.05 eV at more than half of the walls. It does so at four of the six that were calculated, one of them by only 0.07 eV, and the other two give no binding, since the vacancy hops. That too is weak, as it tests only a sign, and our rule for telling a hop was settled after those runs.", "frame": "The wall lies in the xy plane, with the domain A above it and B below, and a step moves it upwards, so that B grows. From the non-polar parent, A's cations are shifted against its anions towards +x, and B's towards −x, and at a 90° wall both towards +z as well. A row is a line of atoms along x.", "meanings": "The binding energy is how far the lowest of the wall's places lies below the defect deep in the domain that it prefers. It's about zero or negative for a defect that repels the wall. The highest climb is the largest rise from any place to a later one as the wall passes, where steps beyond those calculated are taken to have the clean barrier.", "binding_energy_eV": {"r²SCAN+rVV10": 0.05, "r²SCAN": 0.053, "PBEsol": 0.046, "LDA": 0.041, "HSE06": 0.052}, "energy_deep_in_B_less_that_deep_in_A_eV": {"r²SCAN+rVV10": 0.0, "r²SCAN": 0.0, "PBEsol": 0.0, "LDA": 0.0, "HSE06": 0.0}, "clean_wall's_barrier_eV": {"r²SCAN+rVV10": 0.86, "r²SCAN": 0.898, "PBEsol": 0.836, "LDA": 0.855, "HSE06": 0.973}, "barrier_of_the_step_through_the_defect_upwards_and_downwards_eV": {"r²SCAN+rVV10": [0.966, 0.937], "r²SCAN": [1.015, 0.997], "PBEsol": [0.938, 0.912], "LDA": [0.944, 0.908], "HSE06": [1.087, 1.079]}, "highest_climb_to_pass_the_defect_upwards_and_downwards_eV": {"r²SCAN+rVV10": [0.966, 0.937], "r²SCAN": [1.015, 0.997], "PBEsol": [0.938, 0.912], "LDA": [0.961, 0.92], "HSE06": [1.087, 1.079]}, "agreement": "The methods agree on the sign of the defect's binding energy to the wall, and span 23% of the largest value. The methods agree on the sign of the barrier of the step through the defect, as the mean of its two directions, less the clean wall's, and span 35% of the largest value. The methods agree on the sign of the highest climb to pass the defect, in the harder direction, less the clean wall's barrier, and span 13% of the largest value.", "as_the_wall_passes": {"states": ["defect deep in A", "wall 8.9 Å below the defect", "top of band 1", "wall 3.8 Å below the defect", "top of band 2", "wall 1.3 Å above the defect", "top of band 3", "wall 6.3 Å above the defect", "defect deep in B"], "energies_eV": {"r²SCAN+rVV10": [0.0, -0.005, 0.817, -0.05, 0.916, -0.021, 0.913, -0.001, 0.0], "r²SCAN": [0.0, -0.003, 0.855, -0.053, 0.962, -0.034, 0.943, -0.002, 0.0], "PBEsol": [0.0, -0.003, 0.801, -0.046, 0.893, -0.019, 0.89, -0.001, 0.0], "LDA": [0.0, -0.004, 0.821, -0.041, 0.903, -0.006, 0.92, 0.0, 0.0], "HSE06": [0.0, -0.001, 0.934, -0.052, 1.035, -0.044, 1.013, -0.002, 0.0]}}, "in_r²SCAN+rVV10": {"clean_wall_energy_mJ_per_m2": -17, "single_domain": {"lattice_Å": {"a": 5.284, "b": 5.068, "c": 5.013}, "tensile_stress_GPa": {"a": 4.7, "b": 4.8, "c": 0.0}, "change_of_polarisation_as_the_wall_passes_by_Berry_phases_µC_per_cm2": 138.1}, "deep_in_A": {"Y in place of Hf": {"distances_to_the_nearest_counter_ions_Å": [2.17, 2.23, 2.28, 2.28, 2.31, 2.34, 2.35, 3.18], "Bader_charge": 2.25}, "furthest_move_of_a_host_atom": "O, by 0.18 Å"}, "deep_in_B": {"Y in place of Hf": {"distances_to_the_nearest_counter_ions_Å": [2.17, 2.23, 2.28, 2.28, 2.31, 2.34, 2.35, 3.18], "Bader_charge": 2.25}, "furthest_move_of_a_host_atom": "O, by 0.18 Å"}, "at_the_lowest_of_the_wall's_places": {"Y in place of Hf": {"distances_to_the_nearest_counter_ions_Å": [2.17, 2.23, 2.27, 2.29, 2.31, 2.34, 2.35, 3.22], "Bader_charge": 2.25}, "furthest_move_of_a_host_atom": "O, by 0.18 Å"}}, "from_the_last_filled_level_to_the_first_empty_one_on_the_k-mesh_deep_in_A_deep_in_B_and_at_the_lowest_place_eV": {"about": "The charged sheet bends the bands across this cell, which can narrow these by 1 eV or more, and in a squat cell its images can widen them. So they're neither the crystal's gap nor a lone defect's level.", "r²SCAN+rVV10": [4.64, 4.65, 4.69], "HSE06": [5.72, 5.72, 5.76], "with_the_walls_and_no_defect": {"r²SCAN+rVV10": 5.08, "HSE06": 6.22}}, "structure_in_r²SCAN+rVV10": {"about": "The atoms within 3.9 Å of the defect at the lowest of the wall's places, in Å from it.", "atoms": ["Y 0.000 0.000 0.000", "O 0.713 -0.824 -1.882", "O -1.297 -1.453 1.090", "O 0.718 1.916 -0.982", "O -1.996 0.579 -0.965", "O 1.301 1.179 1.501", "O 1.293 -1.606 1.103", "O -1.296 1.299 1.462", "O -1.808 -2.059 -1.697", "O 3.144 0.542 -0.945", "Hf -2.516 2.323 0.042", "Hf 2.512 2.330 0.048", "Hf 2.504 -0.313 2.385", "Hf -2.509 -0.314 2.383", "Hf -0.012 -2.629 2.394", "O 0.678 -0.833 3.408", "Hf 0.006 2.673 2.374", "O 0.601 -3.405 -0.918", "Hf -2.497 -0.317 -2.680", "Hf 2.544 -0.335 -2.689", "Hf 0.030 -2.585 -2.697", "Hf 0.028 2.688 -2.680", "Hf -2.501 -2.953 0.048", "Hf 2.497 -2.961 0.042"]}, "run_times": ["r²SCAN+rVV10 relaxation of the unit cell in our DFT code, with starts or steps proposed by the learned potential PET-MAD, and its Berry phases, 2 runs (12 atoms): 72 to 73 s each on 8 vCPUs (AMD EPYC).", "r²SCAN+rVV10 relaxations and elastic bands of a clean wall in our DFT code, with starts or steps proposed by the learned potential PET-MAD and a rough term for long-range fields (84 atoms): 1,926 s on 16 vCPUs (AMD EPYC).", "r²SCAN+rVV10 single points in our DFT code, with a search for lower electronic states, 3 runs (84 to 168 atoms): 652 to 1,728 s each on 16 vCPUs (AMD EPYC, Intel Xeon).", "r²SCAN+rVV10 relaxations and elastic bands of the clean wall in the defect's cell, in our DFT code, with starts or steps proposed by the learned potential PET-MAD (168 atoms): 4,374 s on 16 vCPUs (Intel Xeon).", "r²SCAN+rVV10 relaxations of the defect with the wall at one place, in our DFT code, with starts or steps proposed by the learned potential PET-MAD, 6 runs (168 atoms): 244 to 624 s each on 16 vCPUs (AMD EPYC, Intel Xeon).", "r²SCAN+rVV10 relaxations in our DFT code, where the defect's forms at the wall's places differed, from each other's: 7 s on 16 vCPUs (Intel Xeon).", "a search by the learned potential PET-MAD for forms of the defect with one anion moved far, and r²SCAN+rVV10 relaxations in our DFT code of any low ones, 6 runs: 79 to 132 s each on 16 vCPUs (AMD EPYC, Intel Xeon).", "r²SCAN+rVV10 elastic bands of one step of the wall, in our DFT code, with starts or steps proposed by the learned potential PET-MAD, 3 runs (168 atoms): 1,153 to 3,186 s each on 16 vCPUs (Intel Xeon).", "r²SCAN relaxation of the unit cell in our DFT code, with starts or steps proposed by the learned potential PET-MAD, and its Berry phases, 2 runs (12 atoms): 61 to 86 s each on 8 vCPUs (AMD EPYC).", "r²SCAN single points in our DFT code, with a search for lower electronic states, 2 runs (168 atoms): 1,174 to 1,518 s each on 16 vCPUs (Intel Xeon).", "PBEsol relaxation of the unit cell in our DFT code, with starts or steps proposed by the learned potential PET-MAD, and its Berry phases, 2 runs (12 atoms): 63 to 69 s each on 8 vCPUs (AMD EPYC).", "PBEsol single points in our DFT code, with a search for lower electronic states, 2 runs (168 atoms): 257 to 373 s each on 16 vCPUs (AMD EPYC, Intel Xeon).", "LDA relaxation of the unit cell in our DFT code, with starts or steps proposed by the learned potential PET-MAD, and its Berry phases, 2 runs (12 atoms): 55 to 124 s each on 8 vCPUs (AMD EPYC).", "LDA single points in our DFT code, with a search for lower electronic states, 2 runs (168 atoms): 244 to 533 s each on 16 vCPUs (AMD EPYC, Intel Xeon).", "HSE06 relaxation of the unit cell in our DFT code, with starts or steps proposed by the learned potential PET-MAD, 2 runs (12 atoms): 63 to 126 s each on 8 vCPUs (AMD EPYC).", "HSE06 single points in our DFT code, with a search for lower electronic states, 2 runs (168 atoms): 9,903 to 13,011 s each on 16 vCPUs (Intel Xeon)."]}